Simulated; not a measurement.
{"formula": "KGaBr4", "space_group": "R3c", "property": "orbital make-up of the electronic states", "method": {"name": "r²SCAN+rVV10, with Löwdin's projections of the states", "program": "our DFT code", "known_error": "In our tests on 61 crystals, our DFT code and VASP agreed within 0.05 eV on a centre and 1 point on a share nine times in ten, but another choice of orbitals often changes a share by 10 to 60% of itself, and typically moves a centre by 0.1 eV, or by 0.3 for an early metal's d and 0.7 for a metal's p."}, "notes": ["Our DFT code projects the states on free atoms' orbitals, made orthogonal by Löwdin's method, and our own script averages over energy, so counts and shares are approximate.", "A shell's centre is the mean energy of the middle 80% of its filled states, over all its element's atoms, and its marks are the means around their 10% and 90% points. Its count includes its share of the bonds, so a formally empty shell has one too.", "Energies are from the valence-band top, and states are counted down to −17 eV. A shell may have gaps between its marks, so its centre is a mean and needn't be a level. Weight in a distant band can pull a mark far out, and the centre too.", "The shares of the highest filled and the lowest empty state are means over any states that are degenerate with them. Those within 0.3 eV can differ, since a flatter band nearby can outweigh that state.", "The rest of the states lies in shells that aren't named, such as most elements' outer s, or in no orbital, as between the atoms. Most metals' empty p shells aren't projected on, so their neighbours' counts and shares take in part of that weight.", "These states are calculated without spin–orbit coupling, which would split Br 4p.", "The remaining notes are on the crystal's structure and ground state.", "The gap of a halide in r²SCAN+rVV10 is typically 25 to 35% too narrow, by our tests."], "structure": {"cell": {"a": 21.705, "c": 8.762}, "sites": [["K", "18b", 0.0077, 0.2116, 0], ["Ga", "18b", 0.0114, 0.2015, 0.517], ["Br", "18b", 0.0352, 0.12, 0.3968], ["Br", "18b", 0.0485, 0.4905, 0.3282], ["Br", "18b", 0.0662, 0.3884, 1.0015], ["Br", "18b", 0.1933, 0.4414, 0.3487]], "relaxed_in": "r²SCAN+rVV10", "starting_structure": "a calculated one from the Materials Project"}, "values": {"filled_shells": {"K 3p": {"electrons_per_atom": 6.0, "centre_eV": -11.8, "lower_mark_eV": -11.8, "upper_mark_eV": -11.8}, "Ga 4s": {"electrons_per_atom": 0.9, "centre_eV": -6.77, "lower_mark_eV": -14.1, "upper_mark_eV": -5.1}, "Ga 4p": {"electrons_per_atom": 1.6, "centre_eV": null, "lower_mark_eV": null, "upper_mark_eV": -1.9}, "Br 4p": {"electrons_per_atom": 5.4, "centre_eV": -1.16, "lower_mark_eV": -3.1, "upper_mark_eV": -0.2}}, "shares_within_0.3_eV_of_the_valence_band_top_percent": {"Br 4p": 99, "the rest": 1}, "shares_within_0.3_eV_of_the_conduction_band_bottom_percent": {"Ga 4s": 37, "Br 4p": 35, "Ga 4p": 1, "the rest": 27}, "shares_of_the_highest_filled_state_percent": {"Br 4p": 99, "the rest": 1}, "shares_of_the_lowest_empty_state_percent": {"Ga 4s": 32, "Br 4p": 30, "the rest": 38}}, "ground_state": {"method": "r²SCAN+rVV10", "program": "our DFT code", "energy_above_hull_meV_per_atom": 0, "magnetic_order": "none"}, "notes_on_the_results": {"notes": ["Part of Ga 4p lies far down, among the s bands, which pull its lower mark down to −13.9 eV, and can pull its centre too, which comes out at −5.78 eV, so neither is given as a value.", "The highest energy at which K 3p holds most of the states is −11.74 eV, and the next band begins 6.45 eV above that."]}, "run_times": {"this_property": ["Our DFT code, r²SCAN+rVV10 single point with density of states (36 atoms, 4×4×4 k-mesh, 7×7×7 k-mesh for the density of states): 5.4 min on 16 vCPUs (AMD EPYC)."]}}